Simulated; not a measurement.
{"formula": "La4Zn3Si", "space_group": "P4/mmm", "property": "magnetic ground state among collinear orders", "method": {"name": "r²SCAN", "program": "dft", "known_error": "On metals with no moment on V to Ni or in an f shell in our tests, it told rightly whether a magnet has a net moment or is an antiferromagnet in 4 of 7, gave moments to 7 of 18 that have no magnetic order, and made weak magnets' moments several times too large. Its competing phases and elements may have used any of our builds. Put on one zero, their energies agreed within 0.13 meV per atom in nine of ten, but about one magnetic run in fifty ended in another state."}, "structure": {"cell": {"a": 3.82, "c": 14.486}, "sites": [["La", "2g", 0, 0, 0.1256], ["La", "2g", 0, 0, 0.3895], ["Zn", "1c", 0.5, 0.5, 0], ["Zn", "2h", 0.5, 0.5, 0.2499], ["Si", "1d", 0.5, 0.5, 0.5]], "relaxed_in": "r²SCAN", "starting_structure": "a calculated one from the Alexandria database"}, "values": {"magnetic_order": "none", "kind_of_order_is_decided_in_this_method": true, "net_moment_μB_per_formula_unit": 0.0}, "ground_state": {"method": "r²SCAN", "program": "dft", "energy_above_hull_meV_per_atom": 78}, "notes_on_the_results": {"notes": ["No lower state came from starting with parallel or opposed spins. The first, coarse run had moments, which died in the relaxation."]}}